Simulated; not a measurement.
{"formula": "CoNi", "space_group": "P-6m2", "property": "orbital make-up of the electronic states", "method": {"name": "r²SCAN, with Löwdin's projections of the states", "program": "our DFT code", "known_error": "In our tests on 61 crystals, our DFT code and VASP agreed within 0.05 eV on a centre and 1 point on a share nine times in ten, but another choice of orbitals often changes a share by 10 to 60% of itself, and typically moves a centre by 0.1 eV, or by 0.3 for an early metal's d and 0.7 for a metal's p."}, "notes": ["Our DFT code projects the states on free atoms' orbitals, made orthogonal by Löwdin's method, and our own script averages over energy, so counts and shares are approximate.", "A shell's centre is the mean energy of the middle 80% of its filled states, over all its element's atoms, and its marks are the means around their 10% and 90% points. Its count includes its share of the bonds, so a formally empty shell has one too.", "Energies are from the Fermi level, and states are counted down to −12 eV. A shell may have gaps between its marks, so its centre is a mean and needn't be a level. Weight in a distant band can pull a mark far out, and the centre too.", "Densities of states are of both spins, and are converged to about 5%, except beside narrow peaks and in dips. Those at the Fermi level are averaged over about 0.1 eV, so beside a steep edge they take in its tail.", "The rest of the states lies in shells that aren't named, such as most elements' outer s, or in no orbital, as between the atoms. Most metals' empty p shells aren't projected on, so their neighbours' counts and shares take in part of that weight.", "The remaining notes are on the crystal's structure and ground state.", "r²SCAN puts the magnetic metals Cr, Fe and Co too low in energy beside many of their compounds, so one that has been made can seem unstable, most of all where that element is among its competing phases.", "r²SCAN can give a metal moments that are too large, or that the real one lacks, and can choose the wrong order."], "structure": {"cell": {"a": 2.462, "c": 4.032}, "sites": [["Co", "1a", 0, 0, 0], ["Ni", "1d", "1/3", "2/3", 0.5]], "relaxed_in": "r²SCAN", "starting_structure": "a calculated one from the Alexandria database"}, "values": {"filled_shells": {"Co 3d": {"electrons_per_atom": 7.7, "centre_eV": -2.95, "lower_mark_eV": -5.1, "upper_mark_eV": -1.0}, "Ni 3d": {"electrons_per_atom": 8.8, "centre_eV": -2.5, "lower_mark_eV": -4.5, "upper_mark_eV": -1.0}}, "states_at_the_fermi_level_per_eV_per_atom": 0.92, "mean_states_per_eV_per_atom_in_ranges_from_the_fermi_level": {"−1.5 to 0 eV": 1.32, "−0.3 to 0 eV": 0.95, "0 to 0.3 eV": 0.94, "0 to 1.5 eV": 0.97}, "shares_at_the_fermi_level_percent": {"Ni 3d": 46, "Co 3d": 44, "the rest": 10}, "states_at_the_fermi_level_per_eV_per_atom_of_its_element": {"Co 3d": 0.82, "Ni 3d": 0.85}}, "ground_state": {"method": "r²SCAN", "program": "our DFT code", "energy_above_hull_meV_per_atom": 31, "magnetic_order": "ferromagnetic"}, "notes_on_the_results": {"notes": ["Within 1.5 eV of the Fermi level the density of states, per eV and atom and averaged over about 0.1 eV, is highest (3.55) at the lower end of that range. Within 1.5 eV of the Fermi level it is lowest (0.39) at the upper end of that range.", "The remaining notes are on the crystal's structure and ground state.", "The crystal lies 31 meV per atom above another structure of this formula, one from our own calculations in space group Pmma."]}, "run_times": {"this_property": ["Our DFT code, r²SCAN single point with density of states (2 atoms, 2,304 k-points, 15,376-point k-mesh for the density of states, spin-polarised): 35 s on 4 vCPUs (AMD EPYC)."]}}